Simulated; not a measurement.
{"formula": "KAg2PS4", "space_group": "I-42m", "property": "the gap and the moments in a hybrid functional", "method": {"name": "a hybrid functional, starting from the crystal as relaxed in r²SCAN", "program": "dft", "settings": {"hybrid": "r2SCAN0"}, "run_in": "r²SCAN0", "as_run": ["The DFT code calculated the crystal as relaxed in r²SCAN, with no atom moved, in r²SCAN0, which has 25% exact exchange at every range, with the rest of exchange and correlation from r²SCAN."], "in_general": "Bands and any moments are made self-consistent in the hybrid from the ground state's magnetic order, with atoms held and without spin–orbit coupling. The less a crystal screens, the more exact exchange it needs. In our tests against 125 nonmagnetic solids' measured gaps, HSE06 was mostly nearer where PBE0 gave under 5 eV, which averaged 0.5 too wide. PBE0 was nearer above. Beyond 6.5 eV both fell short. The DFT code gives the levels and the moments, and our own scripts find the band edges among them."}, "notes": ["The DFT code calculated the crystal as relaxed in r²SCAN, with no atom moved, in r²SCAN0, which has 25% exact exchange at every range, with the rest of exchange and correlation from r²SCAN."], "structure": {"cell": {"a": 6.632, "c": 8.247}, "sites": [["K", "2a", 0, 0, 0], ["Ag", "4d", 0, 0.5, 0.25], ["P", "2b", 0, 0, 0.5], ["S", "8i", 0.1813, 0.1813, 0.3601]], "relaxed_in": "r²SCAN", "starting_structure": "a measured one from the Crystallography Open Database"}, "values": {"band_gap_by_r²SCAN0_in_eV": 3.25}, "notes_on_the_results": {"notes": ["Band gap (r²SCAN0): 3.25 eV, indirect, from the zone-boundary point k = (0, 0, 1) to Γ. The least direct gap is 3.68 eV, at the zone-boundary point k = (0, 0, 1). r²SCAN's own gap is 1.61 eV, and its least direct gap is 2.08 eV. Here k is in the reciprocal axes of the conventional cell."]}, "run_times": {"this_calculation": ["r²SCAN0 single point with band energies (8 atoms, 75 k-points, bands at 3 k-points): 41 s on 16 vCPUs (Intel Xeon)."]}}